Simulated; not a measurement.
{"material": "Cd on CdSe(0001)", "family": "semiconductors under one contact", "design": {"semiconductor": "CdSe", "face": "(0001)", "contact": "Cd"}, "name": "Cd on CdSe(0001)", "semiconductor": "CdSe", "semiconductor_face": "(0001)", "contact": "Cd", "contact_structure": "hcp", "contact_space_group": "P6_3/mmc", "spin": "none, so any magnetic order is left out", "terminating_element": null, "segregated_element": null, "method": "Periodic cells of alternating semiconductor and contact, each with two interfaces and its own orientation of the contact, which takes the strain. The learned potential PET-MAD chose each cell's endings and arrangement. Our DFT code then relaxed all but the semiconductor's middle in r²SCAN (PAW, 480 eV). A barrier joins r²SCAN's Fermi level to the bulk's HSE06 band edges through the electrostatic potential in that middle, with spin–orbit coupling in the valence edge. It is the named face's, and the interface energy is the mean of that face's and the opposite one's. The interface energy is against the bulk semiconductor and the strained contact, whose strain energy is the learned potential's, at the chemical potentials given, which are in the middle of any range that is left free, and against the pure element for any added atoms. That with no reservoir has each cell at the potentials that favour it least, of those that the two crystals allow. A relaxation has settled once its forces are under 0.12 eV/Å and the next step promises under 0.03 eV, or once they are under 0.35 eV/Å and two steps have gained under 0.03 eV.", "check_against_measurements": {"summary": "The calculated electron barriers were compared with 84 published values, for cleanly laid metals and a few silicides on 16 semiconductors, and their difference between two semiconductors under one contact was 0.42 eV off (root mean square), or 0.38 eV without two partly finished cases. Diamond, SiC, GaN and ZnO were then set aside, as their barriers had been 0.6 to 1.2 eV off in separate checks of changing the contact, and on the other eleven it was 0.30 eV off, against 0.58 eV for predicting none, with barriers that were 0.16 eV too low on average, and nearly 0.4 eV on ZnS, ZnTe and CdTe. The difference between two contacts on one III–V crystal was worse than predicting none, and so was that between two nitrides or other such compounds on Si or Ge. On Ge, counting a later comparison, six of the seven contacts that were calculated under 0.35 eV measure 0.49 to 0.60. The ordered alloys, InAs, GaSb, AlSb, AlP, BP, BAs, BeTe, CdSe, the polar faces of CdS, compound contacts on any of these but Si and Ge, hole barriers, interface energies and the effect of changing the face are unchecked.", "properties": {"electron barrier": {"bar": "missed, with an error in a change of 0.42 eV, against a bar of 0.40 and 1.50 for predicting no change, once two partly finished cases are counted", "least_change_taken_as_resolved": "0.45 eV"}}, "failed": {"a barrier's change between two contacts on one III–V crystal": "an error in a change of 0.22 eV, against a bar of 0.40 and 0.17 for predicting no change", "a barrier's change between two nitrides or other such compounds on Si or Ge": "an error in a change of 0.36 eV, against a bar of 0.40 and 0.26 for predicting no change"}}, "notes": ["on this polar face the barrier is rough, as the potential's slope in the semiconductor's middle is followed in a straight line to the face", "every interface is clean and at 0 K; the search lets the outer 3 to 4 Å of each crystal mix, which for a reactive metal can take up most or all of the contact, as that may be only 11 Å thick", "the search is short and can miss the lowest arrangement, and the barriers have no image lowering or band bending", "the k-mesh is shifted to leave out the zone's centre, so states at a band's very edge aren't sampled; a negative barrier means that the Fermi level lies in the band, and its size is rough", "VASP supplied the band edges' small steps from the k-mesh to the true extrema, and the spin–orbit shift", "the search could add or remove outer atoms, so the element that meets the contact needn't be the one that usually ends this face"], "caution": "Some of these results are doubtful; see the notes after them.", "electron_barrier_eV": -0.09, "hole_barrier_eV": 1.5, "hse06_band_gap_eV": 1.41, "interface_energy_J_per_m2": 0.32, "interface_energy_with_no_reservoir_J_per_m2": 0.32, "values_are": "means over the cells", "cells_without_a_result": 0, "barrier_standard_error_eV": 0.1, "barrier_standard_error_is": "from the 0.14 eV by which such a contact's cells usually scatter", "chemical_potentials_against_the_elements_eV": {"Cd": 0.0, "Se": -1.53}, "cells": [{"contact_face": "(0001)", "contact_strains_percent": [-2.3, -2.3], "area_angstrom2": 65.4, "formula": "Cd86Se32", "electron_barrier_eV": -0.1, "hole_barrier_eV": 1.52, "interface_energy_J_per_m2": 0.35, "rough_electron_barrier_at_the_opposite_face_eV": 0.38, "k_mesh": [4, 4, 1], "largest_force_eV_per_angstrom": 0.067, "relaxation_settled": true, "thickest_mixed_layer_angstrom": 0.0, "contact_atoms": 54, "contact_atoms_over_3.6_angstrom_from_the_semiconductors": 41, "structure_from_the_learned_potential": {"lattice_angstrom": [[8.692, 0.0, 0.0], [-4.346, 7.528, 0.0], [2.395, 0.563, 46.726]], "species": ["Cd", "Cd", "Cd", "Cd", "Cd", "Cd", "Cd", "Cd", "Cd", "Cd", "Cd", "Cd", "Cd", "Cd", "Cd", "Cd", "Cd", "Cd", "Se", "Se", "Se", "Se", "Cd", "Cd", "Cd", "Cd", "Se", "Se", "Se", "Se", "Cd", "Cd", "Cd", "Cd", "Se", "Se", "Se", "Se", "Cd", "Cd", "Cd", "Cd", "Se", "Se", "Se", "Se", "Cd", "Cd", "Cd", "Cd", "Se", "Se", "Se", "Se", "Cd", "Cd", "Cd", "Cd", "Se", "Se", "Se", "Se", "Cd", "Cd", "Cd", "Cd", "Se", "Se", "Se", "Se", "Cd", "Cd", "Cd", "Cd", "Se", "Se", "Se", "Se", "Cd", "Cd", "Cd", "Cd", "Cd", "Cd", "Cd", "Cd", "Cd", "Cd", "Cd", "Cd", "Cd", "Cd", "Cd", "Cd", "Cd", "Cd", "Cd", "Cd", "Cd", "Cd", "Cd", "Cd", "Cd", "Cd", "Cd", "Cd", "Cd", "Cd", "Cd", "Cd", "Cd", "Cd", "Cd", "Cd", "Cd", "Cd", "Cd", "Cd"], "cartesian_positions_angstrom": [[1.922, 3.602, -19.186], [4.828, 3.581, -19.233], [3.357, 6.126, -19.241], [0.456, 1.091, -19.18], [-0.983, 3.586, -19.136], [0.482, 6.133, -19.111], [3.394, 1.091, -19.095], [-2.414, 6.119, -18.892], [6.27, 1.091, -18.574], [6.15, 4.326, -16.271], [3.257, 4.392, -16.294], [4.643, 6.932, -16.28], [1.852, 1.853, -16.25], [0.359, 4.445, -16.247], [-1.035, 1.912, -15.536], [-1.144, 6.866, -15.482], [4.682, 1.903, -15.434], [1.815, 6.864, -15.43], [-0.06, 2.485, -12.953], [-2.132, 6.304, -12.907], [4.353, 2.493, -12.786], [2.158, 6.304, -12.78], [2.126, 3.746, -12.044], [-2.158, 3.799, -11.959], [0.036, 0.012, -11.958], [-0.017, 7.527, -11.817], [2.154, 3.761, -9.358], [-2.173, 3.774, -9.305], [-4.343, 7.534, -9.304], [-0.001, 7.535, -9.201], [2.191, 6.252, -8.418], [4.33, 2.546, -8.418], [-2.19, 6.27, -8.404], [0.0, 2.517, -8.412], [2.173, 6.273, -5.757], [4.346, 2.509, -5.757], [-2.173, 6.273, -5.757], [0.0, 2.509, -5.757], [0.0, 0.0, -4.877], [6.519, 3.764, -4.877], [0.0, 7.528, -4.877], [2.173, 3.764, -4.877], [0.0, 0.0, -2.212], [6.519, 3.764, -2.212], [0.0, 7.528, -2.212], [2.173, 3.764, -2.212], [2.173, 6.273, -1.332], [4.346, 2.509, -1.332], [-2.173, 6.273, -1.332], [0.0, 2.509, -1.332], [2.173, 6.273, 1.332], [4.346, 2.509, 1.332], [-2.173, 6.273, 1.332], [0.0, 2.509, 1.332], [0.0, 0.0, 2.212], [6.519, 3.764, 2.212], [0.0, 7.528, 2.212], [2.173, 3.764, 2.212], [0.0, 0.0, 4.877], [6.519, 3.764, 4.877], [0.0, 7.528, 4.877], [2.173, 3.764, 4.877], [2.173, 6.273, 5.757], [4.346, 2.509, 5.757], [-2.173, 6.273, 5.757], [0.0, 2.509, 5.757], [2.189, 6.277, 8.44], [4.342, 2.501, 8.417], [-2.198, 6.277, 8.44], [-0.004, 2.475, 8.44], [-2.171, 3.758, 9.235], [-0.004, 7.515, 9.239], [2.165, 3.758, 9.238], [8.688, -0.01, 9.391], [6.467, 3.729, 11.928], [4.334, 0.026, 11.934], [2.186, 3.734, 11.935], [4.33, 7.512, 12.109], [-2.135, 6.229, 12.885], [-0.021, 2.55, 12.891], [2.109, 6.232, 12.908], [4.323, 2.498, 13.02], [-1.516, 4.147, 15.284], [-0.048, 6.689, 15.298], [1.421, 4.148, 15.292], [-2.942, 6.662, 15.811], [4.297, 4.162, 15.745], [5.749, 1.647, 15.731], [2.843, 1.646, 15.757], [-0.05, 1.661, 15.83], [2.836, 6.66, 15.854], [-0.046, 4.99, 18.148], [5.765, 4.988, 18.65], [7.202, 2.498, 18.649], [5.731, -0.042, 18.656], [2.856, -0.045, 18.66], [2.829, 4.988, 18.668], [4.297, 2.479, 18.578], [1.392, 2.495, 18.663], [8.641, -0.031, 18.772], [4.296, 4.153, 21.59], [2.843, 6.664, 21.68], [1.393, 4.156, 21.554], [5.744, 1.644, 21.596], [-0.05, 6.658, 21.585], [-1.492, 4.157, 21.56], [2.848, 1.646, 21.656], [-2.943, 6.664, 21.687], [-0.05, 1.65, 21.656], [5.753, 4.997, 24.559], [8.646, -0.013, 24.653], [2.853, 4.998, 24.595], [7.203, 2.487, 24.64], [5.748, -0.02, 24.696], [-0.04, 5.004, 24.671], [4.305, 2.49, 24.582], [2.861, -0.02, 24.673], [1.399, 2.49, 24.686]]}, "structure_relaxed_in_r2scan": {"lattice_angstrom": [[8.692, 0.0, 0.0], [-4.346, 7.528, 0.0], [2.357, 0.581, 46.508]], "species": ["Cd", "Cd", "Cd", "Cd", "Cd", "Cd", "Cd", "Cd", "Cd", "Cd", "Cd", "Cd", "Cd", "Cd", "Cd", "Cd", "Cd", "Cd", "Se", "Se", "Se", "Se", "Cd", "Cd", "Cd", "Cd", "Se", "Se", "Se", "Se", "Cd", "Cd", "Cd", "Cd", "Se", "Se", "Se", "Se", "Cd", "Cd", "Cd", "Cd", "Se", "Se", "Se", "Se", "Cd", "Cd", "Cd", "Cd", "Se", "Se", "Se", "Se", "Cd", "Cd", "Cd", "Cd", "Se", "Se", "Se", "Se", "Cd", "Cd", "Cd", "Cd", "Se", "Se", "Se", "Se", "Cd", "Cd", "Cd", "Cd", "Se", "Se", "Se", "Se", "Cd", "Cd", "Cd", "Cd", "Cd", "Cd", "Cd", "Cd", "Cd", "Cd", "Cd", "Cd", "Cd", "Cd", "Cd", "Cd", "Cd", "Cd", "Cd", "Cd", "Cd", "Cd", "Cd", "Cd", "Cd", "Cd", "Cd", "Cd", "Cd", "Cd", "Cd", "Cd", "Cd", "Cd", "Cd", "Cd", "Cd", "Cd", "Cd", "Cd"], "cartesian_positions_angstrom": [[1.911, 3.582, -19.088], [4.819, 3.568, -19.145], [3.352, 6.098, -19.167], [0.457, 1.082, -19.118], [-0.982, 3.571, -19.151], [0.471, 6.105, -19.16], [3.387, 1.07, -19.115], [-2.409, 6.1, -18.872], [6.264, 1.072, -18.778], [6.155, 4.343, -16.305], [3.255, 4.414, -16.29], [4.637, 6.953, -16.299], [1.851, 1.876, -16.277], [0.347, 4.461, -16.277], [-1.033, 1.933, -15.549], [-1.157, 6.88, -15.518], [4.678, 1.917, -15.466], [1.824, 6.886, -15.446], [-0.051, 2.482, -12.951], [-2.129, 6.309, -12.921], [4.36, 2.502, -12.79], [2.155, 6.302, -12.776], [2.132, 3.745, -12.048], [-2.147, 3.801, -11.976], [0.036, 0.008, -11.971], [-0.016, 7.534, -11.834], [2.155, 3.756, -9.349], [-2.17, 3.771, -9.301], [-4.34, 7.528, -9.296], [0.001, 7.533, -9.196], [2.19, 6.248, -8.434], [4.33, 2.546, -8.433], [-2.189, 6.268, -8.418], [-0.002, 2.512, -8.428], [2.173, 6.273, -5.757], [4.346, 2.509, -5.757], [-2.173, 6.273, -5.757], [0.0, 2.509, -5.757], [0.0, 0.0, -4.877], [6.519, 3.764, -4.877], [0.0, 7.528, -4.877], [2.173, 3.764, -4.877], [0.0, 0.0, -2.212], [6.519, 3.764, -2.212], [0.0, 7.528, -2.212], [2.173, 3.764, -2.212], [2.173, 6.273, -1.332], [4.346, 2.509, -1.332], [-2.173, 6.273, -1.332], [0.0, 2.509, -1.332], [2.173, 6.273, 1.332], [4.346, 2.509, 1.332], [-2.173, 6.273, 1.332], [0.0, 2.509, 1.332], [0.0, 0.0, 2.212], [6.519, 3.764, 2.212], [0.0, 7.528, 2.212], [2.173, 3.764, 2.212], [0.0, 0.0, 4.877], [6.519, 3.764, 4.877], [0.0, 7.528, 4.877], [2.173, 3.764, 4.877], [2.173, 6.273, 5.757], [4.346, 2.509, 5.757], [-2.173, 6.273, 5.757], [0.0, 2.509, 5.757], [2.19, 6.271, 8.434], [4.34, 2.502, 8.414], [-2.198, 6.278, 8.431], [0.002, 2.479, 8.433], [-2.169, 3.756, 9.267], [-0.0, 7.513, 9.272], [2.169, 3.756, 9.297], [8.688, -0.009, 9.41], [6.464, 3.742, 11.945], [4.324, 0.029, 11.951], [2.186, 3.74, 11.982], [4.327, 7.522, 12.101], [-2.144, 6.236, 12.946], [-0.032, 2.566, 12.939], [2.095, 6.245, 12.951], [4.328, 2.499, 13.084], [-1.511, 4.156, 15.361], [-0.051, 6.687, 15.365], [1.412, 4.153, 15.463], [-2.949, 6.669, 15.823], [4.293, 4.173, 15.806], [5.752, 1.648, 15.734], [2.835, 1.65, 15.828], [-0.05, 1.643, 15.828], [2.854, 6.673, 15.842], [-0.036, 4.986, 18.177], [5.778, 4.981, 18.61], [7.207, 2.491, 18.661], [5.745, -0.041, 18.664], [2.874, -0.047, 18.621], [2.839, 4.983, 18.629], [4.311, 2.476, 18.544], [1.403, 2.496, 18.655], [8.653, -0.031, 18.806], [4.304, 4.151, 21.545], [2.844, 6.664, 21.64], [1.391, 4.16, 21.534], [5.746, 1.647, 21.61], [-0.047, 6.659, 21.584], [-1.491, 4.161, 21.565], [2.854, 1.646, 21.615], [-2.935, 6.662, 21.627], [-0.047, 1.655, 21.65], [5.755, 4.99, 24.511], [8.65, -0.022, 24.508], [2.854, 4.986, 24.461], [7.212, 2.478, 24.552], [5.748, -0.032, 24.583], [-0.038, 4.995, 24.591], [4.304, 2.486, 24.499], [2.867, -0.034, 24.586], [1.403, 2.484, 24.549]]}}, {"contact_face": "(0001)", "contact_strains_percent": [-4.0, -4.0], "area_angstrom2": 49.1, "formula": "Cd66Se24", "electron_barrier_eV": -0.07, "hole_barrier_eV": 1.49, "interface_energy_J_per_m2": 0.3, "rough_electron_barrier_at_the_opposite_face_eV": 0.21, "k_mesh": [4, 4, 1], "largest_force_eV_per_angstrom": 0.061, "relaxation_settled": true, "thickest_mixed_layer_angstrom": 0.0, "contact_atoms": 42, "contact_atoms_over_3.6_angstrom_from_the_semiconductors": 33, "structure_from_the_learned_potential": {"lattice_angstrom": [[0.0, 7.528, 0.0], [-6.519, -3.764, 0.0], [-0.491, 3.213, 47.379]], "species": ["Cd", "Cd", "Cd", "Cd", "Cd", "Cd", "Cd", "Cd", "Cd", "Cd", "Cd", "Cd", "Cd", "Cd", "Se", "Se", "Se", "Cd", "Cd", "Cd", "Se", "Se", "Se", "Cd", "Cd", "Cd", "Se", "Se", "Se", "Cd", "Cd", "Cd", "Se", "Se", "Se", "Cd", "Cd", "Cd", "Se", "Se", "Se", "Cd", "Cd", "Cd", "Se", "Se", "Se", "Cd", "Cd", "Cd", "Se", "Se", "Se", "Cd", "Cd", "Cd", "Se", "Se", "Se", "Cd", "Cd", "Cd", "Cd", "Cd", "Cd", "Cd", "Cd", "Cd", "Cd", "Cd", "Cd", "Cd", "Cd", "Cd", "Cd", "Cd", "Cd", "Cd", "Cd", "Cd", "Cd", "Cd", "Cd", "Cd", "Cd", "Cd", "Cd", "Cd", "Cd", "Cd"], "cartesian_positions_angstrom": [[-4.515, -0.044, -19.643], [-1.747, 0.552, -19.564], [-6.447, 2.008, -19.607], [-5.45, -2.783, -19.494], [-0.762, 3.134, -18.456], [-3.695, 2.587, -18.466], [-2.671, 5.292, -19.083], [-6.519, -3.79, -16.562], [-2.778, 0.572, -16.359], [-5.644, 1.012, -16.438], [-4.558, -1.711, -16.488], [-0.851, 2.605, -15.397], [-3.768, 3.204, -15.389], [-1.824, 5.426, -15.472], [-4.328, 2.564, -12.835], [-0.042, 2.518, -12.837], [-2.136, 6.243, -12.873], [-4.325, 0.004, -12.078], [-6.529, 3.772, -11.94], [-2.17, 3.789, -11.811], [-4.345, 0.008, -9.386], [-6.52, 3.772, -9.292], [-2.172, 3.774, -9.198], [-6.482, -1.245, -8.41], [-2.191, 6.314, -8.408], [-4.363, 2.486, -8.41], [-6.519, -1.255, -5.757], [-2.173, 6.273, -5.757], [-4.346, 2.509, -5.757], [-4.346, 0.0, -4.877], [0.0, 0.0, -4.877], [-2.173, 3.764, -4.877], [-4.346, 0.0, -2.212], [0.0, 0.0, -2.212], [-2.173, 3.764, -2.212], [-6.519, -1.255, -1.332], [-2.173, 6.273, -1.332], [-4.346, 2.509, -1.332], [-6.519, -1.255, 1.332], [-2.173, 6.273, 1.332], [-4.346, 2.509, 1.332], [-4.346, 0.0, 2.212], [0.0, 0.0, 2.212], [-2.173, 3.764, 2.212], [-4.346, 0.0, 4.877], [0.0, 0.0, 4.877], [-2.173, 3.764, 4.877], [-6.519, -1.255, 5.757], [-2.173, 6.273, 5.757], [-4.346, 2.509, 5.757], [-6.529, -1.282, 8.432], [-2.16, 6.289, 8.437], [-4.355, 2.512, 8.433], [-2.173, 3.772, 9.239], [-4.36, -0.007, 9.236], [-6.508, 3.754, 9.352], [-2.174, 3.782, 11.93], [-4.401, -0.011, 11.942], [-6.503, 3.747, 12.055], [-4.306, 2.507, 12.935], [-2.217, -1.261, 12.907], [-6.541, -1.248, 12.975], [-2.065, 2.615, 15.222], [-3.99, 0.397, 15.17], [-1.097, -0.112, 15.507], [-0.215, 4.721, 16.049], [-3.023, 5.29, 15.704], [-4.838, 3.068, 15.99], [-5.836, -1.732, 16.055], [-2.265, 1.095, 18.104], [-6.044, -3.183, 19.254], [-3.222, 3.79, 18.447], [-4.144, -1.018, 18.668], [-1.335, 5.972, 18.786], [-5.006, 1.65, 19.165], [-0.405, 3.265, 18.856], [-3.116, 5.239, 21.386], [-4.054, 0.378, 22.094], [-5.931, -1.732, 22.068], [-1.266, -0.173, 21.979], [-4.956, 3.062, 22.013], [-0.455, 4.662, 22.462], [-2.191, 2.473, 21.176], [-1.239, 5.803, 25.66], [-2.216, 0.89, 24.81], [-4.066, -1.258, 25.714], [-5.915, -3.359, 24.796], [-3.071, 3.773, 24.358], [-4.933, 1.495, 25.032], [-0.356, 3.082, 25.044]]}, "structure_relaxed_in_r2scan": {"lattice_angstrom": [[0.0, 7.528, 0.0], [-6.519, -3.764, 0.0], [-0.388, 3.158, 47.292]], "species": ["Cd", "Cd", "Cd", "Cd", "Cd", "Cd", "Cd", "Cd", "Cd", "Cd", "Cd", "Cd", "Cd", "Cd", "Se", "Se", "Se", "Cd", "Cd", "Cd", "Se", "Se", "Se", "Cd", "Cd", "Cd", "Se", "Se", "Se", "Cd", "Cd", "Cd", "Se", "Se", "Se", "Cd", "Cd", "Cd", "Se", "Se", "Se", "Cd", "Cd", "Cd", "Se", "Se", "Se", "Cd", "Cd", "Cd", "Se", "Se", "Se", "Cd", "Cd", "Cd", "Se", "Se", "Se", "Cd", "Cd", "Cd", "Cd", "Cd", "Cd", "Cd", "Cd", "Cd", "Cd", "Cd", "Cd", "Cd", "Cd", "Cd", "Cd", "Cd", "Cd", "Cd", "Cd", "Cd", "Cd", "Cd", "Cd", "Cd", "Cd", "Cd", "Cd", "Cd", "Cd", "Cd"], "cartesian_positions_angstrom": [[-4.588, -0.036, -19.72], [-1.8, 0.541, -19.63], [-6.504, 2.059, -19.453], [-5.468, -2.777, -19.502], [-0.82, 3.139, -18.547], [-3.718, 2.554, -18.515], [-2.727, 5.362, -18.902], [-6.496, -3.783, -16.427], [-2.748, 0.572, -16.364], [-5.618, 1.006, -16.548], [-4.564, -1.677, -16.343], [-0.825, 2.62, -15.402], [-3.737, 3.187, -15.416], [-1.79, 5.403, -15.577], [-4.315, 2.54, -12.845], [-0.023, 2.505, -12.812], [-2.124, 6.227, -12.915], [-4.297, -0.018, -12.073], [-6.522, 3.746, -11.963], [-2.164, 3.784, -11.84], [-4.326, -0.006, -9.371], [-6.503, 3.757, -9.294], [-2.159, 3.763, -9.209], [-6.471, -1.259, -8.428], [-2.174, 6.301, -8.42], [-4.349, 2.477, -8.425], [-6.519, -1.255, -5.757], [-2.173, 6.273, -5.757], [-4.346, 2.509, -5.757], [-4.346, 0.0, -4.877], [0.0, 0.0, -4.877], [-2.173, 3.764, -4.877], [-4.346, 0.0, -2.212], [0.0, 0.0, -2.212], [-2.173, 3.764, -2.212], [-6.519, -1.255, -1.332], [-2.173, 6.273, -1.332], [-4.346, 2.509, -1.332], [-6.519, -1.255, 1.332], [-2.173, 6.273, 1.332], [-4.346, 2.509, 1.332], [-4.346, 0.0, 2.212], [0.0, 0.0, 2.212], [-2.173, 3.764, 2.212], [-4.346, 0.0, 4.877], [0.0, 0.0, 4.877], [-2.173, 3.764, 4.877], [-6.519, -1.255, 5.757], [-2.173, 6.273, 5.757], [-4.346, 2.509, 5.757], [-6.532, -1.286, 8.419], [-2.205, 6.278, 8.434], [-4.378, 2.485, 8.417], [-2.191, 3.747, 9.229], [-4.387, -0.01, 9.327], [-6.534, 3.741, 9.321], [-2.241, 3.713, 11.895], [-4.459, -0.046, 12.005], [-6.525, 3.706, 12.001], [-4.358, 2.444, 13.029], [-2.23, -1.306, 12.813], [-6.643, -1.304, 12.979], [-2.154, 2.685, 15.254], [-4.065, 0.528, 15.774], [-1.21, -0.057, 15.363], [-0.39, 4.851, 16.309], [-3.15, 5.371, 15.475], [-4.982, 3.204, 15.884], [-5.93, -1.626, 15.895], [-2.072, 0.958, 18.151], [-5.838, -3.296, 18.838], [-3.022, 3.766, 18.174], [-3.952, -1.108, 18.827], [-1.184, 5.86, 19.311], [-4.807, 1.582, 19.126], [-0.251, 3.164, 18.826], [-3.137, 5.333, 21.619], [-4.059, 0.483, 22.213], [-5.962, -1.608, 21.686], [-1.283, -0.016, 22.1], [-5.018, 3.14, 21.784], [-0.448, 4.735, 22.56], [-2.249, 2.553, 21.001], [-1.196, 5.794, 25.597], [-2.178, 0.877, 24.945], [-4.027, -1.301, 25.522], [-5.876, -3.365, 24.626], [-3.026, 3.712, 24.305], [-4.904, 1.485, 24.974], [-0.318, 3.047, 25.004]]}}], "notes_on_the_results": {"notes": ["at electron barriers under 0.16 eV the Fermi level is inside r²SCAN's own conduction band, whose electrons may hold the barrier up", "the calculated gap is 0.2 to 0.4 eV narrower than the measured one"]}, "run_times": ["structure search with the learned potential PET-MAD, 2 runs (90 to 118 atoms): 337 to 470 s each on 16 vCPUs (AMD EPYC).", "r²SCAN relaxation in our DFT code, 2 runs (90 to 118 atoms): 165 to 257 s each on 16 vCPUs (AMD EPYC).", "r²SCAN single point in our DFT code (118 atoms): 2,805 s on 16 vCPUs (AMD EPYC).", "r²SCAN single point in our DFT code (90 atoms): 200 s on 16 vCPUs (AMD EPYC)."]}